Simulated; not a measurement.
{"formula": "Ti4VSiSb2", "space_group": "I4/mcm", "property": "altermagnetism and spin splitting", "method": {"name": "r²SCAN", "program": "dft", "known_error": "Its classing of a given order agreed with a second analysis for all 137 antiferromagnets in our tests, so it is as sure as the calculated order and structure."}, "notes": ["The values leave out spin–orbit coupling."], "caution": "The crystal's structure or ground state is in some doubt; see the notes after the results.", "structure": {"cell": {"a": 10.336, "c": 5.064}, "sites": [["Ti", "16k", 0.0743, 0.2101, 0], ["V", "4b", 0, 0.5, 0.25], ["Si", "4a", 0, 0, 0.25], ["Sb", "8h", 0.1615, 0.6615, 0]], "relaxed_in": "r²SCAN", "starting_structure": "a calculated one, made by putting other elements into a structure from the Materials Project or the Crystallography Open Database and relaxing it with the learned potential PET-OMat"}, "values": {"is_altermagnet": false, "largest_spin_moment_within_a_sphere_μB": 1.41}, "ground_state": {"method": "r²SCAN", "program": "dft", "energy_above_hull_meV_per_atom": 0, "magnetic_order": "antiferromagnetic"}, "notes_on_the_results": {"notes": ["In the calculated order, spins are opposed in all of the V–V pairs at 2.53 Å. The real crystal's pattern can be another.", "It isn't an altermagnet, since a translation takes one spin's atoms to the other's, which makes the two spins' bands the same at every k-point. None of the orders that were searched is one.", "The remaining notes are on the crystal's structure and ground state.", "Only some starts reach its moments, and DFT often gives such a metal moments that the real one lacks, so this one's may not be real."]}}